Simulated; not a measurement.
{"material": "amorphous Ta₀.₉Al₀.₁O₂.₄ on GaAs", "family": "amorphous insulators on silicon, germanium and other cubic channels", "design": {"channel": "GaAs", "host": "Ta", "guest": "Al", "share": 0.1, "nitrogen": 0}, "what": "one cell of amorphous Ta₀.₉Al₀.₁O₂.₄", "formula": "Al3Ta27O72", "method": "Quenched from the melt with the learned potential PET-MAD, which also gave the vibrations, and relaxed with its cell in r²SCAN (our DFT code). The gap with vibrations is from one snapshot, so its difference from the gap at rest is noisy. A gap is at Γ. It passes over one filled level for every 20 anions, and up to as many empty ones that are spread over fewer than ten atoms. The optical permittivity is from r²SCAN in VASP.", "check_against_measurements": {"summary": "This method failed its check, against internal photoemission from one group on 12 channels and photoemission from seven groups on silicon. Between channels, a change in the insulator's conduction edge over the channel's valence edge was 0.68 eV off (root mean square), where 0.5 was allowed and predicting no change gives 0.70. A change of insulator was 0.69 eV off for electrons, against 0.64, and 0.87 for holes, against 0.92. Without silica, both were about twice as far off as predicting no change. Against internal photoemission, the conduction edges of insulators other than silica lay 0.5 eV too low on silicon, on average, and 0.5 eV too high on germanium. Barriers for holes were 0.7 eV too high on average, and Al₂O₃'s and HfO₂'s on silicon 0.9 to 2.3 eV too high. Nine of the alloy channels weren't compared, SiGe among them. The channel's gap, which the barrier for electrons subtracts, is unchecked, as are the density, the permittivity and the bonds.", "properties": {}}, "caveats": ["By our own rule, a cell is partly crystallised if its cations' strongest Bragg peak is over half a perfect crystal's. Glassy ones have 0.15 to 0.4 of it, and some lie between.", "The hybrid's gaps of these glasses can miss those of real films by about 2 eV either way. Silica's is 9.9 eV against a measured 8.9 (Afanas'ev and Stesmans, 2000)."], "quench_ps": 13.8, "partly_crystallised": false, "density_g_cm3": 6.537, "optical_permittivity_zz": 3.781, "gap_ev": {"r2scan": 3.895, "hse06": 4.962, "dielectric_dependent_pbe0": 5.864, "dielectric_dependent_pbe0_with_vibrations": 5.678}, "cations": {"Al": {"anions_around": 4.333, "median_bond_angstrom": 1.766}, "Ta": {"anions_around": 5.481, "median_bond_angstrom": 1.954}}, "largest_force_left_ev_angstrom": 0.063, "structure_from_learned_potential": {"lattice_angstrom": [[11.539, 0.0, 0.0], [0.0, 11.539, 0.0], [0.0, 0.0, 11.539]], "sites_fractional": [["O", 0.6108, 0.139, 0.9166], ["O", 0.5605, 0.5104, 0.8269], ["O", 0.1215, 0.3629, 0.9439], ["O", 0.0574, 0.4091, 0.3699], ["Ta", 0.9267, 0.4412, 0.2706], ["Ta", 0.1571, 0.4863, 0.8571], ["O", 0.3357, 0.9648, 0.2638], ["Ta", 0.2833, 0.2399, 0.9112], ["O", 0.5302, 0.6818, 0.537], ["O", 0.119, 0.7395, 0.4037], ["Ta", 0.8559, 0.1876, 0.4529], ["O", 0.1466, 0.9491, 0.6308], ["O", 0.4105, 0.7187, 0.0195], ["O", 0.8748, 0.6887, 0.7575], ["O", 0.5111, 0.375, 0.2392], ["Ta", 0.1654, 0.2978, 0.4438], ["Ta", 0.7764, 0.7579, 0.0561], ["Ta", 0.4785, 0.6392, 0.1612], ["O", 0.6306, 0.7308, 0.1215], ["Ta", 0.757, 0.0544, 0.6588], ["O", 0.203, 0.1925, 0.7548], ["O", 0.4829, 0.0896, 0.4229], ["O", 0.9748, 0.3961, 0.1295], ["Al", 0.5366, 0.149, 0.5544], ["O", 0.199, 0.141, 0.4904], ["O", 0.6888, 0.1168, 0.5133], ["O", 0.8426, 0.0604, 0.3179], ["O", 0.1222, 0.9467, 0.2983], ["O", 0.1802, 0.3154, 0.1667], ["O", 0.3579, 0.0033, 0.7281], ["O", 0.1606, 0.1575, 0.9894], ["O", 0.652, 0.4311, 0.4127], ["O", 0.2161, 0.837, 0.9271], ["Ta", 0.9364, 0.711, 0.4053], ["O", 0.9236, 0.2397, 0.9719], ["O", 0.1502, 0.6193, 0.9477], ["O", 0.926, 0.8487, 0.3291], ["O", 0.153, 0.6841, 0.6668], ["O", 0.4274, 0.4891, 0.6285], ["O", 0.8129, 0.9, 0.1517], ["O", 0.2933, 0.8387, 0.4722], ["Ta", 0.9867, 0.6309, 0.6621], ["Ta", 0.3801, 0.3397, 0.6617], ["Al", 0.673, 0.3805, 0.5584], ["O", 0.9838, 0.7817, 0.5645], ["O", 0.7373, 0.3616, 0.8568], ["O", 0.5757, 0.9721, 0.2014], ["Ta", 0.2466, 0.0869, 0.6431], ["O", 0.767, 0.8988, 0.6821], ["Ta", 0.3727, 0.8022, 0.8922], ["Ta", 0.4877, 0.0754, 0.8377], ["O", 0.8283, 0.3034, 0.3169], ["O", 0.2301, 0.3601, 0.5799], ["O", 0.4257, 0.2449, 0.7997], ["O", 0.3799, 0.7435, 0.2557], ["O", 0.7694, 0.1124, 0.0688], ["O", 0.0087, 0.2174, 0.4396], ["O", 0.8936, 0.0745, 0.5737], ["Ta", 0.1002, 0.765, 0.0358], ["Ta", 0.7238, 0.0439, 0.2009], ["O", 0.7685, 0.692, 0.4268], ["O", 0.5487, 0.3012, 0.5959], ["O", 0.3826, 0.1816, 0.5927], ["Al", 0.7592, 0.7856, 0.7796], ["O", 0.3932, 0.7001, 0.768], ["O", 0.7595, 0.8385, 0.9221], ["O", 0.9548, 0.6061, 0.2847], ["O", 0.7582, 0.6011, 0.9748], ["Ta", 0.6359, 0.6006, 0.4448], ["O", 0.1709, 0.7475, 0.1741], ["O", 0.2916, 0.4137, 0.8002], ["O", 0.3549, 0.5241, 0.1803], ["O", 0.0392, 0.4966, 0.7481], ["O", 0.0076, 0.1321, 0.1829], ["O", 0.5469, 0.5226, 0.063], ["O", 0.8006, 0.1324, 0.7946], ["Ta", 0.7676, 0.2198, 0.9325], ["O", 0.9445, 0.7151, 0.0499], ["O", 0.5785, 0.0743, 0.6893], ["Ta", 0.659, 0.4782, 0.9534], ["O", 0.0398, 0.9163, 0.0789], ["Ta", 0.2539, 0.8276, 0.3082], ["O", 0.9375, 0.569, 0.5263], ["O", 0.6286, 0.7209, 0.7557], ["O", 0.8039, 0.3059, 0.554], ["O", 0.6418, 0.1816, 0.2578], ["O", 0.3978, 0.1924, 0.1906], ["Ta", 0.9857, 0.9714, 0.223], ["Ta", 0.1555, 0.806, 0.5581], ["Ta", 0.0571, 0.2473, 0.078], ["Ta", 0.343, 0.3583, 0.19], ["O", 0.7669, 0.4884, 0.2268], ["Ta", 0.5275, 0.6135, 0.6961], ["O", 0.6902, 0.3383, 0.0669], ["O", 0.5566, 0.6121, 0.3052], ["O", 0.6624, 0.5258, 0.6072], ["O", 0.4893, 0.9153, 0.8921], ["O", 0.2933, 0.3305, 0.352], ["Ta", 0.668, 0.3535, 0.2388], ["O", 0.3487, 0.3402, 0.0207], ["Ta", 0.458, 0.0695, 0.2693], ["O", 0.3674, 0.1063, 0.9501]]}, "structure_after_r2scan": {"lattice_angstrom": [[11.411, -0.118, 0.088], [-0.118, 11.685, -0.279], [0.088, -0.279, 11.665]], "sites_fractional": [["O", 0.6046, 0.1387, 0.9083], ["O", 0.563, 0.5114, 0.8306], ["O", 0.1194, 0.3636, 0.9436], ["O", 0.0583, 0.4071, 0.379], ["Ta", 0.9308, 0.4385, 0.2796], ["Ta", 0.1537, 0.4844, 0.8578], ["O", 0.3387, 0.966, 0.2577], ["Ta", 0.2813, 0.2486, 0.906], ["O", 0.5283, 0.6744, 0.5468], ["O", 0.1204, 0.7486, 0.4042], ["Ta", 0.8528, 0.185, 0.4483], ["O", 0.1322, 0.9593, 0.6358], ["O", 0.4208, 0.7191, 0.0333], ["O", 0.8809, 0.7005, 0.757], ["O", 0.5121, 0.3732, 0.2403], ["Ta", 0.1644, 0.2959, 0.4443], ["Ta", 0.7787, 0.7532, 0.0569], ["Ta", 0.4783, 0.6367, 0.1719], ["O", 0.6375, 0.7251, 0.1329], ["Ta", 0.7556, 0.055, 0.6554], ["O", 0.2013, 0.1995, 0.7479], ["O", 0.4842, 0.095, 0.4146], ["O", 0.9794, 0.3919, 0.1384], ["Al", 0.5377, 0.1484, 0.5506], ["O", 0.1938, 0.1416, 0.4898], ["O", 0.6897, 0.114, 0.5083], ["O", 0.8408, 0.0611, 0.3116], ["O", 0.1209, 0.9517, 0.3017], ["O", 0.1811, 0.3092, 0.1643], ["O", 0.3559, 0.0116, 0.7142], ["O", 0.1553, 0.161, 0.9768], ["O", 0.649, 0.4294, 0.4151], ["O", 0.222, 0.8291, 0.9352], ["Ta", 0.9362, 0.7155, 0.4062], ["O", 0.918, 0.2396, 0.9748], ["O", 0.1558, 0.6152, 0.9533], ["O", 0.9241, 0.8445, 0.3253], ["O", 0.1551, 0.6968, 0.6622], ["O", 0.431, 0.4832, 0.6319], ["O", 0.8168, 0.9019, 0.1491], ["O", 0.2889, 0.8631, 0.4751], ["Ta", 0.9913, 0.6341, 0.6613], ["Ta", 0.3813, 0.3363, 0.6618], ["Al", 0.675, 0.3827, 0.5567], ["O", 0.9803, 0.7855, 0.5647], ["O", 0.7344, 0.3572, 0.8591], ["O", 0.5736, 0.9712, 0.1886], ["Ta", 0.2411, 0.0906, 0.6363], ["O", 0.7665, 0.9045, 0.6883], ["Ta", 0.3784, 0.7906, 0.9056], ["Ta", 0.4784, 0.0719, 0.8294], ["O", 0.8262, 0.3013, 0.3161], ["O", 0.2313, 0.3594, 0.5797], ["O", 0.4249, 0.2475, 0.7962], ["O", 0.3808, 0.7448, 0.267], ["O", 0.7612, 0.1059, 0.057], ["O", 0.0088, 0.2116, 0.4248], ["O", 0.8924, 0.0788, 0.5661], ["Ta", 0.1033, 0.7612, 0.0428], ["Ta", 0.7237, 0.0416, 0.1894], ["O", 0.7684, 0.6897, 0.4322], ["O", 0.5526, 0.2995, 0.5964], ["O", 0.3827, 0.1822, 0.5864], ["Al", 0.7623, 0.7929, 0.7816], ["O", 0.3938, 0.6859, 0.7809], ["O", 0.7583, 0.8327, 0.9284], ["O", 0.962, 0.6022, 0.2919], ["O", 0.7589, 0.5972, 0.974], ["Ta", 0.6343, 0.5967, 0.4492], ["O", 0.1738, 0.7497, 0.1785], ["O", 0.2921, 0.4131, 0.8035], ["O", 0.3562, 0.5203, 0.1895], ["O", 0.0401, 0.5049, 0.7473], ["O", 0.0057, 0.1258, 0.1722], ["O", 0.5485, 0.5205, 0.0696], ["O", 0.8013, 0.1376, 0.7882], ["Ta", 0.7611, 0.2189, 0.931], ["O", 0.9453, 0.7095, 0.0572], ["O", 0.5781, 0.0771, 0.6824], ["Ta", 0.6563, 0.4757, 0.9543], ["O", 0.0453, 0.9111, 0.0835], ["Ta", 0.2554, 0.8362, 0.3125], ["O", 0.942, 0.5731, 0.5246], ["O", 0.632, 0.7218, 0.758], ["O", 0.8057, 0.3088, 0.5475], ["O", 0.6392, 0.1784, 0.252], ["O", 0.3975, 0.1907, 0.1845], ["Ta", 0.9852, 0.9712, 0.2254], ["Ta", 0.151, 0.8172, 0.5603], ["Ta", 0.0536, 0.2432, 0.0757], ["Ta", 0.3442, 0.3541, 0.1903], ["O", 0.7702, 0.4845, 0.2349], ["Ta", 0.5312, 0.6091, 0.7018], ["O", 0.6888, 0.3355, 0.0675], ["O", 0.5559, 0.6109, 0.3121], ["O", 0.6664, 0.5263, 0.6099], ["O", 0.4795, 0.9161, 0.8834], ["O", 0.2919, 0.3244, 0.3499], ["Ta", 0.6706, 0.3504, 0.2372], ["O", 0.3527, 0.3408, 0.0215], ["Ta", 0.4619, 0.0751, 0.2618], ["O", 0.3606, 0.1132, 0.9393]]}, "run_times": ["r²SCAN and HSE06 on the channel's crystal in our DFT code (8 atoms): 46 s on 16 vCPUs (Intel Xeon).", "melt, quench and vibrations of the glass with PET-MAD, 6 runs (102 atoms): 797 to 1,451 s each on 4 vCPUs (AMD EPYC, Intel Xeon).", "r²SCAN relaxation of the glass in our DFT code, 6 runs (102 atoms): 92 to 294 s each on 16 vCPUs (AMD EPYC).", "levels of the glass in our DFT code, once with HSE06 and twice with dielectric-dependent PBE0, 6 runs (102 atoms): 207 to 438 s each on 16 vCPUs (AMD EPYC, Intel Xeon).", "melt and quench of the insulator on the channel with PET-MAD, 10 runs (229 atoms): 661 to 1,435 s each on 16 vCPUs (AMD EPYC, Intel Xeon).", "r²SCAN relaxation of the stack in our DFT code, 10 runs (229 atoms): 190 to 694 s each on 16 vCPUs (AMD EPYC, Intel Xeon)."]}